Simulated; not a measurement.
{"formula": "Cr0.75Mn0.25As", "space_group": "P6_3/mmc", "property": "random alloy", "of": {"alloy": "Cr1-xMnxAs", "x": 0.25}, "method": {"name": "r²SCAN on a special quasirandom cell of 64 atoms, at 0 K and without the entropy of mixing", "program": "The DFT code, and icet 4.0 for the arrangement", "known_error": "We have no test on such alloys, and in our tests on eight alloys of two metals, the mixing energy missed the measured or fitted one by 17 meV per atom on average, and by 48 in Cu–Au."}, "notes": ["In our tests on metals, r²SCAN made strong magnets' moments 14% too large on average, and gave moments to many that have no magnetic order, which can also shift a mixing energy.", "Without a U, r²SCAN's gap in a compound with moments on an open d shell can be several times too narrow, or missing.", "The distances are means over each shared site's 6 nearest atoms.", "r²SCAN puts the magnetic metals Cr, Fe and Co too low in energy beside many of their compounds, so one that has been made can seem unstable, most of all where that element is among its competing phases. In our tests, the formation energies of CoSb, Co₂P, Zr₂Co, HfCo₂, FeGe, FeSi and Cr₃Si lay about 0.1 to 0.2 eV per atom above measured ones, but those of Pt's alloys with Cr or Fe (CrPt₃, FePt, FePt₃ and Fe₃Pt) lay about as far below."], "caution": "Some of these results are doubtful; see the notes after them.", "structure": {"cell": {"a": 3.655, "c": 5.94}, "sites": [[{"Cr": 0.75, "Mn": 0.25}, "2a", 0, 0, 0], ["As", "2c", "1/3", "2/3", 0.25]], "relaxed_in": "r²SCAN", "starting_structure": "one between the relaxed CrAs and MnAs, both begun in the structure of CrAs, which is a measured one from the Crystallography Open Database"}, "values": {"mixing_energy_meV_per_atom": -0.6, "interaction_parameter_eV_per_shared_site": -0.006, "formation_energy_eV_per_atom": -0.415, "net_spin_moment_μB_per_atom": 1.62, "mean_sizes_of_spin_moments_in_atomic_spheres_μB": {"Cr": 3.1, "Mn": 3.78, "As": 0.21}, "density_g_per_cm3": 6.17, "volume_Å3_per_atom": 17.18, "volume_above_vegards_law_percent": 1.9, "mean_nearest_neighbour_distances_Å": {"Cr–As": 2.58, "Mn–As": 2.59}}, "ground_state": {"method": "r²SCAN", "program": "dft", "energy_above_hull_meV_per_atom": 5}, "notes_on_the_results": {"notes": ["By a learned potential, MnAs would distort in this structure and gain 48 meV per atom. Its energy and volume leave that out, while the alloy's cell was free to distort, so the mixing energy may be too low, and the departure from Vegard's law may be the distortion's.", "Among measured and predicted phases the hull is of CrAs (P6_3/mmc) and CrMnAs2 (Pnnm), and lies 6 meV per atom below the end members in this structure, from which the mixing energy is taken.", "The mixing energy takes the end members on the cell's own k-points, and would be −0.7 meV per atom with them on their usual meshes. In our tests on small cells of metals, the k-points left errors of up to 4 meV per atom in the mixing energy.", "The cell's spins were started in the ferromagnetic order that was found for MnAs. Another cell, which was started in CrAs's order, gave a mixing energy of 19.5 meV per atom, at x = 0.25. No other start was tried, so a lower state may exist, and a real alloy's spins may be disordered. The mixing energy is taken from each end member's own lowest state, which for CrAs is antiferromagnetic.", "Of its spins, 29 of the 29 on As ended against the net moment, and none had turned over.", "The structure is the supercell's average, in CrAs's symmetry, and the atoms lie up to 0.04 Å from its sites. A learned potential took the relaxation's first steps, and DFT finished it.", "The formation energy is relative to antiferromagnetic bcc Cr, antiferromagnetic δ-Mn (lower in r²SCAN than its usual form) and black As (not its usual form).", "Another structure of this formula, one from OQMD in space group P2/m, lies 3 meV per atom below the crystal, which counts as a tie, and has nearly the same volume."]}, "run_times": {"this_property": ["r²SCAN single point, 17 runs (8 atoms, spin-polarised): from 8 s (90 k-points) to 25 s (320 k-points, light settings) on 4 vCPUs (AMD EPYC), summing to 4.8 min.", "r²SCAN single point, 21 runs (spin-polarised): from 7 s (8 atoms, 324 k-points, light settings) to 22 s (16 atoms, 192 k-points, light settings) on 16 vCPUs (AMD EPYC), summing to 5.1 min.", "r²SCAN relaxation, 16 runs (spin-polarised): from 11 s (8 atoms, 300 k-points, 3 steps) to 49 s (16 atoms, 150 k-points, 6 steps) on 16 vCPUs, summing to 6.4 min.", "r²SCAN single point with band energies (4 atoms, 3,240 k-points, bands at 883 k-points, spin-polarised): 25 s on 16 vCPUs (AMD EPYC).", "The learned potential PET-OMat, first guess at the structure, which DFT may not use (8 atoms): 13 s on 4 vCPUs (Intel Xeon).", "r²SCAN single point, 8 runs (8 atoms, spin-polarised): from 6 s (72 k-points) to 15 s (360 k-points, light settings) on 4 vCPUs (AMD EPYC), summing to 97 s.", "r²SCAN single point, 22 runs (spin-polarised): from 8 s (8 atoms, 320 k-points, light settings) to 9.5 min (64 atoms, 120 k-points) on 16 vCPUs, summing to 24 min.", "r²SCAN relaxation, 9 runs (spin-polarised): from 7 s (8 atoms, 280 k-points, 2 steps) to 8.1 min (64 atoms, 48 k-points, 7 steps) on 16 vCPUs, summing to 17 min.", "r²SCAN single point with band energies (4 atoms, 3,000 k-points, bands at 490 k-points, spin-polarised): 17 s on 16 vCPUs (AMD EPYC).", "The learned potential PET-OMat, relaxations of the shaken end members, with the choice of their supercell (64 atoms): 69 s on 4 vCPUs (Intel Xeon).", "icet and the learned potential PET-OMat, search for a special quasirandom structure, and its relaxation to start DFT from (64 atoms): 40 s on 4 vCPUs (AMD EPYC).", "Together these used 15 vCPU-hours.", "Its runs, timed or not, include those on its pure end members."]}}